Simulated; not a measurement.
{"material": "amorphous Mo₅₀Si₃₂Ta₁₈", "nominal_atomic_percent": {"Mo": 50.0, "Si": 32.0, "Ta": 18.0}, "how_its_cells_were_made": "The learned potential PET-MAD-S 1.6 cooled 6 melts of about 100 atoms (starting temperature 2600 to 2900 K) at 29 to 32 K/ps, with its pressure corrected to DFT's, to 45% of their starting temperature, and then to 300 K in a few ps. VASP, in r²SCAN at one k-point, without spin, then relaxed each glass's atoms and volume at 0 K. So fast a quench leaves more disorder than a real glass has, and the composition may really crystallise or unmix.", "cell": "Number 5 of 6. One cell's values scatter about the glass's.", "atoms_in_the_cell": {"Mo": 50, "Si": 32, "Ta": 18}, "structure": {"method": "A learned potential's quench, relaxed in r²SCAN by VASP.", "cubic_cell_side_angstrom": 11.552, "positions_angstrom": {"Mo": [[3.35, 9.44, 6.47], [3.92, 3.03, 4.46], [3.84, 6.84, 6.72], [7.62, 6.84, 1.8], [10.84, 5.93, 6.27], [0.8, 1.65, 0.64], [5.0, 5.64, 0.9], [2.01, 2.59, 6.62], [6.06, 1.86, 3.62], [3.03, 0.31, 4.4], [0.56, 4.67, 1.1], [1.8, 10.21, 11.21], [7.33, 0.99, 5.95], [1.56, 1.31, 9.39], [9.58, 9.23, 1.87], [10.83, 0.43, 3.05], [4.96, 7.32, 3.52], [2.05, 7.03, 4.64], [11.29, 7.2, 8.7], [6.54, 5.96, 5.74], [4.04, 1.74, 8.81], [1.72, 5.43, 7.38], [7.83, 9.99, 6.21], [1.09, 5.31, 10.11], [6.36, 4.66, 3.21], [2.98, 5.03, 2.73], [4.16, 8.08, 10.81], [11.32, 4.99, 3.58], [8.56, 7.4, 6.36], [8.51, 3.95, 9.66], [6.72, 11.36, 8.69], [7.76, 8.34, 3.96], [4.79, 10.35, 0.63], [3.17, 8.1, 1.77], [6.67, 6.7, 10.35], [11.41, 0.77, 7.48], [7.87, 2.37, 1.16], [10.79, 7.54, 4.25], [9.21, 4.61, 1.84], [3.96, 5.7, 9.51], [4.37, 4.08, 7.18], [9.78, 0.4, 5.57], [6.64, 2.49, 8.07], [10.38, 9.4, 10.3], [3.82, 1.33, 2.05], [8.46, 4.36, 6.65], [3.14, 3.33, 11.51], [4.67, 1.2, 6.27], [0.8, 10.04, 5.29], [5.54, 1.17, 10.95]], "Si": [[9.92, 9.79, 4.33], [8.74, 5.75, 4.19], [5.39, 3.15, 1.36], [10.39, 6.87, 1.82], [0.75, 0.94, 5.05], [7.04, 9.62, 1.91], [5.52, 10.49, 6.79], [2.67, 6.02, 0.28], [10.67, 2.73, 2.19], [11.08, 10.99, 0.65], [6.29, 3.39, 5.61], [2.73, 10.71, 1.98], [9.1, 6.02, 8.4], [8.33, 8.33, 11.46], [1.77, 4.49, 5.03], [9.24, 2.13, 7.6], [4.27, 5.37, 4.81], [6.4, 5.34, 8.23], [6.22, 9.51, 10.32], [6.3, 0.43, 1.64], [7.86, 1.63, 10.17], [2.39, 0.15, 7.09], [5.61, 8.0, 1.13], [1.17, 6.79, 2.35], [10.81, 3.55, 10.94], [5.82, 8.41, 5.59], [3.11, 0.74, 11.21], [2.45, 3.63, 8.95], [7.33, 4.78, 0.36], [3.05, 9.3, 3.98], [1.16, 7.95, 6.75], [9.25, 11.05, 8.38]], "Ta": [[8.19, 11.46, 3.34], [5.45, 10.6, 3.93], [10.48, 1.11, 10.15], [11.14, 3.94, 8.32], [11.0, 3.07, 5.52], [0.95, 10.11, 8.59], [9.78, 6.14, 10.91], [1.6, 2.6, 3.1], [0.65, 9.36, 2.64], [2.51, 7.84, 8.95], [5.71, 8.08, 8.17], [8.34, 8.61, 8.94], [8.2, 10.96, 11.4], [5.66, 3.76, 10.27], [8.67, 2.85, 4.07], [10.41, 9.21, 6.95], [0.67, 7.79, 11.49], [3.94, 10.58, 9.12]]}}, "density": {"method": "The volume that VASP's r²SCAN gave after the learned potential's quench.", "known_error": "Against 31 measured amorphous metals it was 3% high on average, and its root-mean-square error in a change was 9%.", "g_per_cm3": 9.64}, "resistivity": {"method": "Calculated by the Kubo–Greenwood formula, in r²SCAN without spin, by our plane-wave PAW DFT code, at 500 eV on a shifted 3×3×3 mesh. The formula's delta function is broadened to a half-width of 0.1 eV at 1/e of its height. The conductivity is averaged over the axes. The structure is VASP's relaxed one, with no thermal motion, so the temperature enters only by the Fermi function. Spin–orbit coupling, localisation beyond the cell, and a real sample's impurities, voids and surfaces are left out.", "known_error": "It narrowly missed our bar on 93 measured amorphous metals with under 40% of Mn, Fe and Co. It was about 10% low on average, and the root-mean-square error of the logarithm was 26% (32% among films), against 53% for one constant. By a split made afterwards, the 71 that are based on transition metals give 21% against 28%, with 83% of clearly different pairs in the right order, where our bar is 85%. All ten that measure over 300 µΩ cm came out at 0.4 to 0.7 of that. Only one of the 93 held nitrogen, and none was a boride or phosphide of an early transition metal.", "at_300_k_microohm_cm": 172.0, "at_other_broadenings_microohm_cm": {"0.05 eV": 183.0, "0.2 eV": 171.0, "0.4 eV": 160.0}, "notes_on_the_results": {"cautions": ["Among the checked alloys that were calculated at 100 to 200 µΩ cm, one constant did as well as this method (22%), so a small difference from another such alloy may not be real."]}}, "density_of_states": {"method": "Our sums over the same levels, in r²SCAN without spin, by our plane-wave PAW DFT code, each broadened by exp(−x²/s²) with s = 0.15 eV, and counting both spins.", "known_error": "It wasn't checked against measurements. A measured Sommerfeld coefficient is larger than the bare one, by the electrons' coupling to vibrations and spins.", "at_the_fermi_level_per_ev_and_atom": 0.57}, "run_times": ["r²SCAN ground state and Kubo–Greenwood sums in our DFT code (100 atoms): 189 s on 16 vCPUs (AMD EPYC)."]}